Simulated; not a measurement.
{"formula": "Cu2HgGeS4", "space_group": "Pmn2_1", "property": "point defect", "of": {"defect": "Cu on Ge's site"}, "method": {"name": "HSE06 supercell at one k-point, with the atoms held where r²SCAN left them after a search in PBEsol, and corrected for its size", "program": "VASP 6.6.1, with our DFT code for the band gap and the permittivities, and pydefect 0.10.1 for the correction", "known_error": "This sort of defect wasn't checked systematically, but donors' levels deeper than 0.1 eV were 0.3 eV from measured ones on average, and anion vacancies' 0.5 eV."}, "notes": ["Charges from +1 to −3 were calculated, in a supercell of 64 atoms whose images lie 11.9 Å apart. There, at one mean-value k-point, away from Γ, VASP relaxed 14 defect structures with PBEsol, and then, with r²SCAN, the best at each charge that the defect held. A relaxation stops, often at its first step in the second functional, once it is predicted to gain under 4 meV more in the first or 8 meV in the second, and that gain is counted. One that runs out of steps may have up to 50 meV left. The size correction (after Kumagai and Oba) uses a static permittivity of 11.6 to 15.2 by axis, from our DFT code's perturbation theory with r²SCAN. That functional gives this crystal a direct gap of only 0.36 eV, so the permittivity is a rough one, from a coarse k-mesh that avoids the points of high symmetry.", "Where Cu has a partly filled d or f shell, its levels are less sure, since its structures and spins come from semilocal functionals, and a hybrid too can misplace such a shell.", "Each charge's spin was chosen at a k-point that splits degenerate levels, and in PBEsol unless another came close there, so a higher one may be the true one. Only the nearest neighbours are listed, so longer bonds may be left out.", "The remaining notes are on the crystal's structure and ground state.", "r²SCAN puts Cu's and Ag's filled d levels too high, so such a compound's gap is typically 0.6 to 1.1 eV too narrow, and can close."], "caution": "Some of these results are doubtful; see the notes after them.", "structure": {"cell": {"a": 7.704, "b": 6.544, "c": 6.316}, "sites": [["Cu", "4b", 0.2495, 0.1698, 0], ["Hg", "2a", 0, 0.3448, 0.4947], ["Ge", "2a", 0, 0.6776, 0.0033], ["S", "2a", 0, 0.3432, 0.091], ["S", "2a", 0, 0.7088, 0.6479], ["S", "4b", 0.2297, 0.8446, 0.1382]], "relaxed_in": "r²SCAN", "starting_structure": "a calculated one from the Materials Project"}, "values": {"host_band_gap_eV": 1.19, "stable_charges": [0, -1, -2], "further_charges_may_be_stable": true, "transition_levels": [{"charges": "0/-1", "above_valence_band_eV": null, "below_conduction_band_eV": null}, {"charges": "-1/-2", "above_valence_band_eV": 0.76, "below_conduction_band_eV": 0.42}]}, "ground_state": {"method": "r²SCAN", "program": "our DFT code", "energy_above_hull_meV_per_atom": 1, "magnetic_order": "none"}, "notes_on_the_results": {"notes": ["VASP then ran HSE06 on five of the defect's structures and on the perfect cell, with the atoms held. Those are the states that were stable in r²SCAN or might become so, with any other spin that lay lowest in PBEsol but that neither of the two could hold, and the hybrid hasn't tested any other charge. The valence-band top is the perfect cell's highest level, moved by r²SCAN's step from its k-point to the true top, and the gap of 1.2 eV is HSE06's by our DFT code. These values leave out spin–orbit coupling, which narrows the ground state's gap by 0.02 eV.", "A carrier is widely spread in the hybrid. In so small a cell its exchange with itself and the size correction then make its level too deep, so that isn't settled. In our tests such acceptors came out 0.15 to 0.35 eV deeper than measured.", "A charge of +1 isn't counted, since its last carriers are probably the band's own, which only so small a cell holds near the defect.", "As the Fermi level rises through the gap, the defect's charge seems to go from +1 to 0, then −1, then −2. (+1/0) isn't settled, and came out 0.05 eV above the valence-band top and 1.13 eV below the conduction-band bottom. (0/−1) isn't settled, and came out 0.25 eV above the valence-band top and 0.94 eV below the conduction-band bottom. (−1/−2) lies 0.76 eV above the valence-band top and 0.42 eV below the conduction-band bottom.", "Counting from the valence-band top, the study from r²SCAN's energies, in the same gap, has (0/−1) not settled.", "At a charge of −2, with one unpaired electron and 43% of the atoms' spin on one Cu, it has 4 S at 2.26 Å, where Ge had 4 S at 2.25 Å. At a charge of −1, with two unpaired electrons and 31% of the atoms' spin on one Cu and one S, it has 4 S at 2.26 Å, where Ge had 4 S at 2.25 Å. At a charge of 0, with one unpaired electron and 36% of the atoms' spin on one Cu and one S, it has 4 S at 2.25 Å, where Ge had 4 S at 2.25 Å. At a charge of +1, it has 4 S at 2.23 to 2.26 Å, where Ge had 4 S at 2.25 Å.", "At a charge of +1 and 0 a carrier has a wide orbital, which in so small a cell gains up to 0.10 eV too much by exchange with itself, so it may be bound that much less.", "Another form of this crystal is 2 meV per atom lower, so this one may be unstable to a distortion that this supercell can't hold."]}, "run_times": {"this_property": ["Our DFT code, r²SCAN single point (16 atoms, 36 k-points): 14 s on 4 vCPUs (AMD EPYC).", "Our DFT code, HSE06 single point with band energies (16 atoms, 54 k-points, bands at 1 k-point): 3.7 min on 16 vCPUs (AMD EPYC).", "Our DFT code, r²SCAN single point with band energies (16 atoms, 64 k-points, bands at 4 k-points): 24 s on 4 vCPUs (AMD EPYC).", "Our DFT code, r²SCAN DFPT permittivity and Born charges with their ground state (16 atoms, 36 k-points): 5.1 min on 16 vCPUs (AMD EPYC).", "Our DFT code, r²SCAN DFPT Γ-point phonons with their ground state (16 atoms, 36 k-points): 39 min on 16 vCPUs (AMD EPYC).", "pydefect, finite-size charge corrections, 20 runs: 2 to 3 s each on 4 vCPUs, summing to 43 s.", "Its runs, timed or not, include those on the perfect crystal, and the semilocal search for the defect's structures."]}}